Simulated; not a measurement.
{"material": "amorphous In₉₅Zn₅ oxide", "nominal_atomic_percent": {"In": 38.38, "O": 59.6, "Zn": 2.02}, "how_its_cells_were_made": "The learned potential PET-MAD-S 1.6 cooled 6 melts of about 99 atoms (starting temperature 3300 to 3600 K) at 74 to 650 K/ps, with its pressure corrected to DFT's, to 45% of their starting temperature, and then to 300 K in a few ps. VASP, in r²SCAN+rVV10 without spin, then relaxed each glass's atoms and volume at 0 K. Springs kept the hot anions from pairing. So fast a quench leaves more disorder than a real glass has, and the composition may really crystallise or unmix.", "cell": "Number 4 of 6. One cell's values scatter about the glass's.", "atoms_in_the_cell": {"In": 38, "O": 59, "Zn": 2}, "structure": {"method": "A learned potential's quench, last relaxed in r²SCAN+rVV10 by our DFT code.", "cubic_cell_side_angstrom": 10.894, "positions_angstrom": {"In": [[1.78, 7.42, 0.87], [4.73, 7.33, 1.63], [8.24, 1.79, 10.27], [5.49, 9.86, 5.84], [10.05, 10.33, 2.14], [1.06, 6.87, 6.11], [8.21, 9.94, 8.35], [9.98, 6.2, 3.17], [4.15, 2.06, 5.16], [1.17, 3.62, 5.93], [4.2, 7.06, 5.29], [9.18, 4.28, 5.25], [9.59, 6.43, 8.05], [1.46, 5.32, 9.21], [9.6, 7.31, 0.17], [7.44, 7.78, 3.26], [2.4, 2.31, 9.98], [6.67, 7.24, 9.65], [4.5, 4.78, 10.25], [4.85, 2.4, 1.85], [0.65, 10.37, 9.96], [7.12, 6.95, 6.24], [10.14, 1.57, 7.7], [0.13, 3.67, 1.42], [4.72, 10.35, 2.91], [3.66, 10.32, 10.68], [10.15, 9.46, 5.16], [3.71, 7.87, 8.55], [7.57, 4.74, 0.64], [6.81, 10.1, 0.45], [1.44, 1.34, 3.37], [2.18, 10.84, 7.02], [8.6, 2.2, 2.63], [5.51, 1.26, 8.2], [7.79, 0.94, 5.39], [2.83, 4.92, 3.46], [6.97, 4.09, 8.15], [6.33, 4.61, 3.98]], "O": [[2.92, 6.6, 10.09], [2.31, 6.97, 4.32], [9.57, 4.07, 3.02], [3.11, 6.03, 1.77], [8.39, 2.5, 8.28], [8.34, 6.52, 1.71], [0.79, 10.19, 3.53], [1.91, 0.57, 0.29], [5.47, 2.97, 7.02], [4.56, 3.56, 3.63], [2.37, 9.52, 8.93], [5.11, 8.73, 10.03], [5.52, 5.74, 8.58], [9.41, 10.74, 6.66], [1.34, 9.22, 6.0], [3.5, 1.14, 3.15], [8.3, 0.49, 1.22], [8.37, 5.87, 9.84], [9.68, 0.21, 9.41], [2.89, 6.6, 7.1], [6.44, 3.43, 10.1], [3.95, 1.04, 9.42], [9.02, 0.3, 3.89], [8.26, 5.21, 6.97], [9.57, 8.39, 3.33], [7.16, 8.71, 5.09], [5.58, 5.52, 5.83], [3.13, 4.02, 8.73], [0.41, 5.09, 7.43], [4.15, 0.42, 6.64], [5.84, 0.61, 4.41], [7.65, 2.92, 4.7], [5.16, 0.42, 1.09], [10.03, 7.63, 6.31], [10.27, 2.64, 5.93], [0.09, 8.99, 0.65], [5.84, 6.07, 0.41], [6.89, 0.32, 9.58], [0.86, 3.68, 10.38], [0.2, 6.11, 1.37], [0.14, 5.36, 4.83], [1.16, 1.19, 8.37], [9.05, 3.24, 0.58], [3.27, 8.9, 1.43], [3.04, 4.24, 5.55], [3.63, 3.35, 0.55], [5.11, 8.15, 6.94], [1.99, 1.61, 5.47], [5.49, 6.6, 3.45], [8.03, 5.96, 4.41], [7.85, 7.9, 7.96], [6.83, 0.07, 7.03], [10.69, 1.53, 2.07], [8.1, 8.72, 10.44], [1.51, 3.44, 3.01], [6.75, 3.4, 2.14], [4.05, 9.09, 4.42], [0.1, 7.02, 9.48], [6.16, 8.93, 2.07]], "Zn": [[2.13, 8.98, 4.12], [4.18, 4.7, 7.15]]}}, "density": {"method": "The volume that VASP's r²SCAN+rVV10 gave after the learned potential's quench.", "known_error": "It was 4% from the measured density (root mean square) in 45 oxide glasses and dense films.", "g_per_cm3": 6.98}, "thermal_conductivity": {"method": "Calculated by the harmonic theory of Allen and Feldman, in r²SCAN+rVV10 without spin, by our plane-wave PAW DFT code. That relaxed the cell's atoms again at its volume, to 0.003 eV/Å, and found its force constants by perturbation theory, at 500 eV and Γ. They were interpolated to 4×4×4 wavevectors, with the long-ranged forces of the Born charges. A mode's diffusivity sums its couplings to the others by the heat flux, and we gave that sum's delta function a Gaussian's standard deviation of 1 meV, which is four spacings of the lower half of the modes. The modes have Bose–Einstein statistics, and the structure is frozen at every temperature. Anharmonicity, the long free paths of sound waves, any electrons' heat and a film's interfaces are left out.", "known_error": "It usually reads low, and it failed its check on films. For about 55 bulk oxide glasses at room temperature, it gave a median 0.8 of the measured value, and 0.65 to 1.1 for eight in ten. About a quarter of those were measured as diffusivities, which we multiplied by our own heat capacities. For 19 oxide and nitride films the median was 0.8 too, but that range was 0.5 to 1.6, and it predicted the changes between one laboratory's films no better than assuming none. In–Zn and In–Ga–Zn oxides read 0.45 to 0.75, and no oxide of Hf or Zr could be checked. Other temperatures are nearly unchecked, and the cold values can be much lower still, as Si₃N₄'s was at 100 K.", "cautions": ["Some of these results are doubtful; see the notes after them."], "at_300_k_w_per_m_k": 0.857, "along_x_y_and_z_at_300_k_w_per_m_k": [0.888, 0.836, 0.848], "by_temperature_w_per_m_k": {"100 K": 0.475, "150 K": 0.63, "200 K": 0.737, "250 K": 0.809, "300 K": 0.857, "400 K": 0.915, "500 K": 0.945, "600 K": 0.963}, "notes_on_the_results": {"cautions": ["In this cell, the Bragg reflections are near or over our limit for a glass, so there may be some crystalline order."]}}, "dielectric_response": {"method": "Perturbation theory in r²SCAN+rVV10 by our DFT code, on a shifted 2×2×2 mesh, with the ions' part from the harmonic modes at Γ. One soft mode can dominate that part in a cell.", "known_error": "These weren't themselves checked against measurements. In 356 oxide cells both constants were a median 2% above those of a method in VASP, whose static constant erred by about 25% against measured oxides. That one was 1.6 to 1.8 times too high for five of nine films with much La or Zr, and only 0.4 to 0.6 of the four highest measured constants, those of Nb₂O₅, SrTa₂O₆, LaLuO₃ and a bismuth borate.", "electronic_dielectric_constant": 4.64, "static_dielectric_constant": 17.7, "mean_born_charges_e": {"In": 3.28, "O": -2.19, "Zn": 2.21}}, "notes_on_the_results": {"remarks": ["4 of the 6 melts showed Bragg peaks at first, and ended amorphous only when cooled again, faster."]}, "run_times": ["r²SCAN+rVV10 relaxation, perturbation theory with a field and Allen–Feldman sums in our DFT code (99 atoms): 775 s on 16 vCPUs (AMD EPYC)."]}